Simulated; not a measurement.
{"material": "amorphous SiO₂/largely crystalline HfO₂ with an oxide layer of 75% Th and 25% Sr", "family": "dipole layers between amorphous silica and largely crystalline hafnia", "design": {"dopant": "Sr", "codopant": "Th", "share": 75}, "added_cations_1e14_per_cm2": {"Sr": 1.81, "Th": 5.44}, "method": "Learned potentials made this structure. NEP89 quenched the two films, and PET-MAD relaxed them, and then, with every mass set to 25 u, melted the middle of the stack at 5000 K, held it at 3200 K for 4.5 ps, cooled it to 1400 K in 9 ps and then to 100 K, and relaxed it. r²SCAN at 500 eV (PAW, Γ point, dipole correction) then relaxed it for up to 12 steps, towards 0.12 eV/Å. Atoms tagged 0 stayed where the potentials put them, and those tagged 2 moved as one body. The undoped stacks' and crystalline oxides' values were calculated beforehand in the DFT code, with the same PAW files. A threshold shift is the vacuum step of a blank, which is the same stack with a layer of HfO₂, less this stack's.", "check_against_measurements": "This method missed its check: for six elements, differences between mean shifts were 0.32 V off, where 0.25 was allowed and predicting no change gives 0.44. That supports a large change's direction, and not its size. The other quantities are unchecked. Measured with Sr alone, in other stacks: the most negative of five caps of unknown dose (Kirsch et al., Applied Physics Letters, 2008), whose shifts were 0.25 to 0.6 V in size (Sivasubramani et al., VLSI Symposium 2007). No measured shift was compared for Th.", "limits": "There is no silicon channel, gate metal or fixed charge, and the layer was put at the interface by hand. The potentials have no explicit long-range electrostatics. PET-MAD's energies favour large dipoles more than r²SCAN's do, so it probably exaggerates differences between layers. The slab's free faces can set its gap. The melt's height is fixed by an assumed volume for each oxide, which the added thickness mostly repeats.", "note": "This is one small glass. Its step scatters from glass to glass by 0.6 to 1.2 V, depending on the layer, so only the mean of many is a prediction. A state's shares are as the DFT code divides it among the atoms, and another division would give other shares.", "zero_of_the_shifts": "The blank only adds HfO₂ to HfO₂, which should shift nothing, yet its vacuum step lies 0.26 ± 0.05 V from that of the stack with no layer, for an unknown cause. So the zero of these shifts is unsure by about that much, and those from the blank were mostly more negative than the measured ones.", "threshold_shift_of_all_cells_V": {"mean": -0.555, "standard_error": 0.072, "cells": 128, "mean_from_the_stack_with_no_layer": -0.291}, "r2SCAN": {"vacuum_step_hafnia_less_silica_eV": -1.46, "slab_gap_eV": 3.84, "highest_filled_state_shares": {"O": 0.94, "Si": 0.04, "Hf": 0.0, "Th": 0.0, "Sr": 0.01}, "lowest_empty_state_shares": {"O": 0.39, "Si": 0.0, "Hf": 0.61, "Th": 0.01, "Sr": 0.0}, "threshold_shift_V": -0.085, "largest_force_left_eV_per_angstrom": 0.099, "dopants": {"Sr": {"effective_coordination_number": 6.3, "oxygen_bond_angstrom": 2.527, "share_of_its_oxygens_on_Si": 0.87, "share_of_its_oxygens_on_Hf": 0.2}, "Th": {"effective_coordination_number": 6.05, "oxygen_bond_angstrom": 2.353, "share_of_its_oxygens_on_Si": 0.5, "share_of_its_oxygens_on_Hf": 0.5}}, "Si_O_Si_bridges": 40, "oxygens_on_one_Si": 16, "O_O_bonds": 0}, "structure_from_the_learned_potentials": {"cell_angstrom": [10.5, 10.5, 30.0], "elements": "O Si Si Si O O O Si O O O O O O O Si O O Si Si O O Si O O Si O O Si O Si O Si O Si O O O Si O O O O O Si Si O O O Si O O O O Si O O Si O O O O O Si O Si O Si Si Si O O O O O Hf O Hf O O Hf Hf Hf Hf Hf O O O Hf O O O O Hf O Hf O O O O O O O O O O O O O Hf O Hf Hf O Hf Hf O O O O Hf Hf O O O Hf O O Hf O Hf Hf Hf O O O Hf O O O O Hf O O O O O O O Th Th O O O O O Th Th Sr Th Sr Th O O O O", "tags": "1110101001101010110001001000111010000111111011110110101010000101001110101111211111112121212222212212122212221221222111112111222111222211221221211111111111111111111111", "positions_angstrom": [[2.09, 7.638, 13.459], [6.472, 9.16, 10.773], [1.723, 6.714, 12.137], [6.634, 8.382, 7.661], [2.274, 10.116, 12.072], [3.826, 2.789, 8.975], [6.755, 8.144, 12.032], [9.465, 2.589, 8.428], [0.504, 2.255, 7.964], [9.506, 2.628, 14.287], [0.121, 4.921, 10.066], [0.215, 10.23, 7.922], [4.871, 9.592, 10.838], [9.564, 5.928, 6.241], [7.509, 10.353, 11.178], [0.152, 10.073, 6.286], [1.168, 0.949, 10.149], [7.662, 4.127, 11.189], [8.408, 1.641, 5.992], [4.251, 2.934, 7.436], [5.741, 6.997, 7.662], [4.822, 9.088, 16.017], [5.97, 5.375, 7.583], [7.142, 5.053, 6.52], [8.401, 6.417, 10.291], [5.689, 0.572, 6.254], [8.088, 7.968, 7.117], [10.138, 7.206, 8.551], [0.975, 0.552, 11.701], [4.446, 3.707, 18.804], [7.13, 5.416, 10.352], [8.391, 1.663, 7.626], [4.534, 2.627, 10.436], [6.766, 9.087, 9.103], [2.854, 0.858, 6.299], [1.548, 0.157, 5.627], [4.211, 0.313, 5.584], [0.49, 7.217, 11.156], [10.096, 6.395, 9.965], [6.68, 2.911, 14.827], [5.854, 6.007, 11.171], [8.219, 10.421, 13.936], [4.276, 3.976, 11.288], [4.683, 4.481, 7.136], [0.548, 2.003, 14.302], [4.405, 5.52, 11.778], [10.316, 0.303, 18.789], [8.988, 2.309, 9.96], [3.076, 2.492, 6.374], [7.614, 2.532, 10.837], [0.959, 1.893, 12.665], [6.43, 4.784, 9.019], [1.432, 3.159, 14.943], [9.149, 4.119, 8.032], [8.181, 3.491, 14.748], [2.651, 0.53, 7.909], [3.129, 6.419, 11.297], [9.586, 7.378, 7.018], [9.504, 0.503, 5.593], [8.792, 3.213, 5.593], [6.974, 1.133, 5.403], [6.133, 2.239, 10.288], [6.045, 9.573, 6.748], [3.937, 10.415, 11.889], [5.433, 1.809, 7.29], [8.686, 4.574, 6.538], [10.02, 10.399, 11.973], [8.481, 0.296, 12.409], [3.387, 2.169, 16.459], [1.196, 0.878, 8.543], [8.118, 1.918, 12.25], [10.424, 8.464, 6.121], [8.428, 7.893, 20.88], [1.418, 2.939, 20.727], [9.975, 2.85, 18.739], [8.341, 6.646, 19.072], [10.206, 1.33, 22.782], [3.53, 4.392, 20.483], [4.926, 8.462, 20.953], [2.489, 5.656, 19.497], [4.98, 1.681, 19.145], [9.978, 3.956, 20.521], [10.193, 9.299, 20.389], [6.768, 9.108, 20.425], [6.706, 5.109, 24.17], [9.908, 8.129, 18.74], [4.958, 9.061, 24.535], [5.028, 2.624, 20.97], [4.958, 7.693, 23.065], [0.537, 0.482, 14.86], [3.202, 3.858, 22.585], [6.706, 6.577, 22.776], [10.21, 3.858, 22.588], [10.206, 5.107, 24.173], [3.204, 1.329, 22.779], [8.373, 1.241, 18.991], [4.953, 3.812, 24.535], [1.459, 9.058, 24.536], [6.718, 7.998, 18.683], [10.205, 6.577, 22.78], [6.898, 2.729, 18.81], [1.458, 3.811, 24.547], [1.455, 1.0, 24.597], [8.456, 1.004, 24.596], [3.833, 3.68, 15.962], [8.452, 6.256, 24.594], [6.713, 3.856, 22.587], [4.957, 1.002, 24.589], [8.134, 0.46, 17.133], [4.957, 2.443, 23.064], [6.714, 9.106, 22.581], [1.385, 1.456, 19.294], [1.456, 7.692, 23.062], [1.455, 6.254, 24.594], [8.457, 7.694, 23.062], [9.97, 4.51, 17.322], [8.36, 5.228, 20.658], [3.237, 6.904, 16.433], [6.338, 0.263, 19.368], [8.464, 2.642, 20.895], [10.206, 10.354, 24.168], [3.078, 9.234, 20.471], [1.457, 7.985, 20.752], [3.355, 0.578, 19.513], [3.208, 6.578, 22.78], [6.708, 10.358, 24.166], [10.208, 9.107, 22.581], [1.008, 8.733, 16.327], [6.635, 4.151, 20.439], [8.852, 6.092, 17.217], [1.455, 2.445, 23.071], [8.458, 2.447, 23.069], [3.205, 10.354, 24.166], [8.461, 3.812, 24.546], [1.35, 10.493, 20.74], [8.479, 10.401, 20.514], [3.205, 5.106, 24.171], [6.71, 1.328, 22.777], [3.231, 1.006, 15.366], [4.958, 6.254, 24.597], [8.46, 9.061, 24.538], [4.964, 7.693, 17.305], [3.205, 9.106, 22.58], [10.33, 5.414, 19.143], [5.114, 5.356, 20.953], [1.036, 5.387, 16.549], [1.373, 5.312, 12.912], [5.839, 6.243, 16.089], [8.191, 4.938, 13.974], [6.03, 4.08, 16.968], [1.515, 7.084, 18.166], [4.578, 5.68, 13.394], [8.427, 3.634, 16.373], [4.899, 1.753, 17.099], [4.447, 10.115, 13.376], [6.731, 5.335, 18.726], [6.819, 6.829, 13.925], [9.411, 9.6, 15.959], [10.081, 3.971, 12.069], [2.676, 9.378, 14.898], [6.021, 0.565, 15.092], [2.57, 5.252, 14.88], [2.246, 2.145, 17.612], [3.899, 1.448, 11.336], [8.033, 8.038, 15.135], [3.456, 8.345, 18.656]]}, "structure_after_r2SCAN": {"cell_angstrom": [10.5, 10.5, 30.0], "elements": "O Si Si Si O O O Si O O O O O O O Si O O Si Si O O Si O O Si O O Si O Si O Si O Si O O O Si O O O O O Si Si O O O Si O O O O Si O O Si O O O O O Si O Si O Si Si Si O O O O O Hf O Hf O O Hf Hf Hf Hf Hf O O O Hf O O O O Hf O Hf O O O O O O O O O O O O O Hf O Hf Hf O Hf Hf O O O O Hf Hf O O O Hf O O Hf O Hf Hf Hf O O O Hf O O O O Hf O O O O O O O Th Th O O O O O Th Th Sr Th Sr Th O O O O", "tags": "1110101001101010110001001000111010000111111011110110101010000101001110101111211111112121212222212212122212221221222111112111222111222211221221211111111111111111111111", "positions_angstrom": [[2.14, 7.634, 13.328], [6.461, 9.227, 10.73], [1.785, 6.738, 11.992], [6.634, 8.382, 7.661], [2.302, 10.125, 12.038], [3.826, 2.789, 8.975], [6.727, 8.218, 11.972], [9.465, 2.589, 8.428], [0.504, 2.255, 7.964], [9.498, 2.538, 14.154], [0.158, 4.929, 10.022], [0.215, 10.23, 7.922], [4.863, 9.669, 10.721], [9.564, 5.928, 6.241], [7.532, 10.394, 11.116], [0.152, 10.073, 6.286], [1.205, 0.974, 10.137], [7.677, 4.124, 11.159], [8.408, 1.641, 5.992], [4.251, 2.934, 7.436], [5.741, 6.997, 7.662], [4.861, 9.179, 15.849], [5.97, 5.375, 7.583], [7.142, 5.053, 6.52], [8.437, 6.412, 10.294], [5.689, 0.572, 6.254], [8.088, 7.968, 7.117], [10.138, 7.206, 8.551], [1.006, 0.575, 11.682], [4.455, 3.818, 18.495], [7.165, 5.415, 10.331], [8.391, 1.663, 7.626], [4.547, 2.656, 10.426], [6.766, 9.087, 9.103], [2.854, 0.858, 6.299], [1.548, 0.157, 5.627], [4.211, 0.313, 5.584], [0.518, 7.254, 11.084], [10.118, 6.394, 9.945], [6.682, 2.987, 14.611], [5.911, 6.049, 11.135], [8.253, 10.414, 13.868], [4.3, 4.031, 11.231], [4.683, 4.481, 7.136], [0.559, 2.011, 14.268], [4.439, 5.581, 11.683], [10.334, 0.398, 18.411], [9.001, 2.309, 9.954], [3.076, 2.492, 6.374], [7.614, 2.532, 10.812], [1.032, 1.903, 12.648], [6.43, 4.784, 9.019], [1.301, 3.258, 14.936], [9.149, 4.119, 8.032], [8.217, 3.468, 14.571], [2.651, 0.53, 7.909], [3.196, 6.495, 11.145], [9.586, 7.378, 7.018], [9.504, 0.503, 5.593], [8.792, 3.213, 5.593], [6.974, 1.133, 5.403], [6.132, 2.25, 10.261], [6.045, 9.573, 6.748], [3.956, 10.449, 11.818], [5.433, 1.809, 7.29], [8.686, 4.574, 6.538], [10.046, 10.432, 11.912], [8.503, 0.313, 12.357], [3.433, 2.239, 16.178], [1.196, 0.878, 8.543], [8.102, 1.926, 12.224], [10.424, 8.464, 6.121], [8.479, 8.035, 20.56], [1.45, 3.066, 20.432], [10.052, 2.95, 18.455], [8.346, 6.739, 18.739], [10.236, 1.495, 22.463], [3.544, 4.49, 20.175], [4.96, 8.602, 20.648], [2.454, 5.736, 19.256], [4.996, 1.798, 18.864], [10.02, 4.103, 20.204], [10.197, 9.429, 20.045], [6.803, 9.243, 20.114], [6.736, 5.274, 23.852], [9.857, 8.279, 18.343], [4.987, 9.226, 24.216], [5.057, 2.76, 20.668], [4.987, 7.858, 22.746], [0.577, 0.5, 14.834], [3.232, 4.024, 22.266], [6.736, 6.742, 22.457], [10.239, 4.023, 22.269], [10.235, 5.272, 23.854], [3.234, 1.494, 22.46], [8.387, 1.388, 18.681], [4.983, 3.977, 24.216], [1.488, 9.223, 24.218], [6.767, 8.148, 18.375], [10.235, 6.742, 22.461], [6.911, 2.877, 18.534], [1.488, 3.976, 24.228], [1.485, 1.165, 24.278], [8.486, 1.169, 24.277], [3.889, 3.737, 15.676], [8.482, 6.421, 24.275], [6.743, 4.021, 22.268], [4.987, 1.167, 24.27], [8.067, 0.55, 16.907], [4.986, 2.608, 22.745], [6.743, 9.271, 22.263], [1.379, 1.584, 18.987], [1.485, 7.857, 22.743], [1.485, 6.419, 24.276], [8.486, 7.86, 22.744], [10.021, 4.583, 17.0], [8.386, 5.364, 20.328], [3.295, 6.971, 16.232], [6.36, 0.409, 19.12], [8.513, 2.799, 20.593], [10.236, 10.52, 23.849], [3.106, 9.381, 20.164], [1.46, 8.138, 20.406], [3.378, 0.711, 19.258], [3.238, 6.743, 22.461], [6.738, 10.523, 23.848], [10.238, 9.272, 22.262], [1.079, 8.74, 16.138], [6.644, 4.307, 20.143], [8.786, 6.074, 16.913], [1.485, 2.61, 22.752], [8.488, 2.612, 22.75], [3.235, 10.519, 23.848], [8.491, 3.977, 24.227], [1.334, 10.638, 20.421], [8.521, 10.548, 20.201], [3.235, 5.272, 23.852], [6.739, 1.494, 22.458], [3.246, 1.112, 15.064], [4.988, 6.42, 24.278], [8.489, 9.226, 24.219], [5.014, 7.76, 17.085], [3.235, 9.271, 22.261], [10.342, 5.542, 18.8], [5.107, 5.481, 20.666], [1.011, 5.613, 16.271], [1.474, 5.304, 12.716], [5.886, 6.33, 15.834], [8.346, 4.915, 13.822], [6.067, 4.183, 16.7], [1.541, 7.199, 17.913], [4.583, 5.746, 13.29], [8.452, 3.598, 16.197], [4.924, 1.818, 16.833], [4.511, 10.071, 13.264], [6.656, 5.518, 18.46], [6.93, 6.845, 13.781], [9.45, 9.598, 15.938], [10.137, 3.955, 12.013], [2.73, 9.42, 14.733], [6.093, 0.607, 14.916], [2.612, 5.334, 14.702], [2.303, 2.23, 17.343], [3.9, 1.504, 11.351], [8.156, 8.049, 14.984], [3.494, 8.47, 18.391]]}, "run_times": ["melt and quench of 2 cells with the learned potential PET-MAD, 64 runs (166 atoms): 2,112 to 5,669 s each on 4 vCPUs (AMD EPYC, Intel Xeon).", "r²SCAN relaxation, 128 runs (166 atoms): 172 to 1,540 s each on 16 vCPUs (AMD EPYC, Intel Xeon).", "HSE06 single point, 4 runs (166 atoms): 456 to 964 s each on 16 vCPUs (AMD EPYC, Intel Xeon)."]}